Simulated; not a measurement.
{"formula": "Sc5GeS5", "space_group": "C2/m", "property": "relaxed structure and formation energy", "method": {"name": "r²SCAN", "program": "dft", "known_error": "On compounds other than oxides and halides in our tests, it missed measured formation enthalpies by 0.06 eV per atom and volumes by 1.6% on average. Its competing phases and elements may have used any of our builds. Put on one zero, their energies agreed within 0.13 meV per atom in nine of ten, but about one magnetic run in fifty ended in another state."}, "notes": ["A learned potential took the relaxation's first steps, and DFT finished it. No distortion of lower symmetry was looked for, except any that an order of spins or orbitals brings, so the crystal may be unstable against one.", "The hull is built from a list of measured and predicted phases of these elements, in the same method. Most of those were relaxed by a learned potential and then loosely by DFT, which in a few left the potential's cell as it was.", "In our tests the cohesive energies of 22 transition metals missed by 0.4 eV per atom on average, and a compound carries its elements' errors in proportion.", "The states at the Fermi level are averaged over about 0.1 eV.", "A label such as Sc1 counts that element's sites, in the structure's order.", "The formation energy is relative to hcp Sc (ferromagnetic in r²SCAN, unlike the real metal; the moments lower that metal by about 40 meV per Sc atom), diamond Ge and orthorhombic S₈.", "Our list of phases has no other structure of this formula, so none was compared."], "structure": {"cell": {"a": 11.769, "b": 5.256, "c": 7.438, "beta": 108.38}, "sites": [["Sc", "2a", 0, 0, 0], ["Sc", "4i", 0.3346, 0, 0.6621], ["Sc", "4i", 0.3384, 0, 0.176], ["Ge", "2b", 0, 0.5, 0], ["S", "2d", 0, 0.5, 0.5], ["S", "4i", 0.17, 0, 0.3333], ["S", "4i", 0.1718, 0, 0.8406]], "relaxed_in": "r²SCAN", "before_relaxation": {"source": "a calculated one from the Alexandria database", "space_group": "C2/m", "cell": {"a": 11.777, "b": 5.267, "c": 7.44, "beta": 108.29}, "sites": [["Sc", "2a", 0, 0, 0], ["Sc", "4i", 0.3338, 0, 0.6611], ["Sc", "4i", 0.3374, 0, 0.1768], ["Ge", "2b", 0, 0.5, 0], ["S", "2d", 0, 0.5, 0.5], ["S", "4i", 0.1686, 0, 0.3338], ["S", "4i", 0.1714, 0, 0.84]]}}, "values": {"formation_energy_eV_per_atom": -1.977, "energy_above_hull_meV_per_atom": 6, "cohesive_energy_eV_per_atom": 5.5, "band_gap_eV": 0.0, "states_at_fermi_level_per_eV_per_atom": 0.21, "unenhanced_sommerfeld_coefficient_mJ_per_K2_per_mol_of_atoms": 0.49, "density_g_per_cm3": 3.48, "volume_Å3_per_atom": 19.85, "magnetic_order": "none", "dimensions_of_bonding": 3, "is_polar": false, "nearest_neighbours_Å": {"Sc–S": 2.56, "Sc–Ge": 2.63}, "neighbours": {"Sc1": "2 Ge at 2.63 Å and 4 S at 2.65 Å", "Sc2": "5 S at 2.59 to 2.65 Å, 1 Ge at 2.65 Å and 9 Sc at 3.63 to 3.81 Å", "Sc3": "5 S at 2.56 to 2.64 Å, 1 Ge at 2.63 Å and 10 Sc at 3.63 to 3.83 Å", "Ge": "6 Sc (4 at 2.63 and 2 at 2.65 Å) [octahedron]", "S1": "4 Sc (2 at 2.56 and 2 at 2.59 Å)", "S2 and S3": "5 Sc at 2.60 to 2.65 Å"}, "lowest_mixture_of_other_formulas": [{"formula": "Sc5S6", "space_group": "C2/m", "share_of_atoms": 0.625, "formation_energy_eV_per_atom": -2.213, "structure_is_from": "Alexandria"}, {"formula": "Sc3GeS2", "space_group": "Immm", "share_of_atoms": 0.341, "formation_energy_eV_per_atom": -1.76, "structure_is_from": "Alexandria"}, {"formula": "Ge", "share_of_atoms": 0.034}], "energy_above_that_mixture_meV_per_atom": 6}, "notes_on_the_results": {"notes": ["Through its 4 S, Sc1 shares edges with 2 Sc, and corners with 12 Sc (Sc–S–Sc 89 to 179°). Through its 5 S, Sc2 shares edges with 5 Sc, and corners with 9 Sc (Sc–S–Sc 90 to 180°). Through its 5 S, Sc3 shares edges with 6 Sc, and corners with 7 Sc (Sc–S–Sc 89 to 180°). That count leaves out Ge.", "The relaxed crystal is itself among the listed phases, one from Alexandria.", "No lower state came from starting with parallel spins."]}, "run_times": {"relaxation_and_ground_state": ["The learned potential PET-MAD, first guess at the structure, which DFT may not use (11 atoms): 11 s on 4 vCPUs (AMD EPYC).", "r²SCAN single point, 2 runs (11 atoms): 16 s (36 k-points, spin-polarised) and 17 s (180 k-points, light settings) on 4 vCPUs (AMD EPYC).", "r²SCAN single point, 3 runs (11 atoms): from 6 s (180 k-points, spin-polarised, light settings) to 13 s (450 k-points) on 16 vCPUs (AMD EPYC), summing to 26 s.", "r²SCAN relaxation (11 atoms, 200 k-points, 5 steps): 10 s on 16 vCPUs (AMD EPYC).", "r²SCAN single point with band energies (11 atoms, 240 k-points, bands at 282 k-points): 11 s on 16 vCPUs (AMD EPYC).", "Together these used 15 vCPU-minutes."]}}